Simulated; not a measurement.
{"material": "amorphous Ge₄₀As₁₀Te₄₃S₇", "nominal_atomic_percent": {"As": 10.0, "Ge": 40.0, "S": 7.0, "Te": 43.0}, "how_its_cells_were_made": "A learned potential (a NEP) cooled 6 melts of about 100 atoms (starting temperature 1200 K) at 0.7 K/ps, under 0.3 GPa, and another, PET-MAD, annealed them. VASP, in r²SCAN+rVV10 without spin, then relaxed each glass's atoms and volume at 0 K. The melts were cooled under a load, which was chosen to bring six trial glasses near their measured densities. So fast a quench leaves more disorder than a real glass has, and the composition may really crystallise or unmix.", "cell": "Number 4 of 6. One cell's values scatter about the glass's.", "atoms_in_the_cell": {"As": 10, "Ge": 40, "S": 7, "Te": 43}, "structure": {"method": "A learned potential's quench, last relaxed in r²SCAN+rVV10 by our DFT code.", "cubic_cell_side_angstrom": 14.343, "positions_angstrom": {"As": [[3.26, 10.28, 4.02], [8.21, 0.86, 11.8], [9.09, 14.18, 9.73], [5.78, 8.69, 5.6], [8.86, 3.36, 0.39], [7.11, 9.29, 9.02], [5.94, 7.49, 7.83], [9.89, 7.02, 7.23], [7.7, 5.85, 7.37], [8.09, 9.3, 4.91]], "Ge": [[7.45, 13.27, 6.06], [13.83, 9.92, 8.67], [9.85, 5.67, 0.38], [9.62, 12.98, 14.07], [2.06, 12.07, 2.81], [5.69, 7.65, 13.69], [8.82, 9.25, 7.27], [13.66, 10.99, 12.76], [0.21, 12.57, 5.41], [8.91, 5.44, 9.49], [9.18, 3.24, 12.23], [2.61, 3.66, 4.36], [3.03, 10.96, 13.69], [11.51, 3.24, 3.07], [11.76, 5.63, 1.98], [6.35, 2.19, 10.95], [1.99, 9.83, 8.09], [3.35, 5.24, 1.45], [6.26, 12.1, 0.44], [6.9, 14.07, 8.49], [6.81, 6.69, 2.62], [13.34, 7.15, 12.33], [13.57, 13.82, 1.68], [3.98, 11.89, 5.71], [2.83, 6.83, 5.88], [9.54, 7.21, 4.78], [9.97, 1.1, 3.68], [1.6, 9.07, 0.3], [13.68, 2.23, 5.6], [14.09, 0.34, 11.55], [13.76, 6.38, 6.17], [13.86, 3.17, 9.21], [1.33, 6.49, 9.61], [5.73, 2.89, 3.07], [2.31, 3.32, 11.65], [7.95, 12.1, 3.41], [3.68, 6.67, 12.38], [12.95, 3.65, 13.15], [10.73, 9.79, 10.87], [3.49, 14.19, 11.03]], "S": [[2.58, 5.06, 13.56], [0.21, 4.69, 10.83], [1.36, 5.65, 7.39], [6.34, 10.84, 2.34], [1.52, 13.91, 3.95], [5.51, 10.63, 6.8], [13.6, 2.29, 3.37]], "Te": [[11.91, 2.08, 10.79], [3.59, 13.09, 0.9], [1.72, 1.24, 9.59], [0.67, 1.87, 13.62], [8.85, 11.38, 12.06], [14.18, 11.13, 1.85], [5.99, 4.71, 0.93], [10.88, 5.64, 12.3], [5.73, 2.09, 8.45], [1.67, 8.43, 11.97], [5.42, 10.27, 12.78], [4.9, 4.59, 5.14], [2.11, 12.47, 7.49], [11.28, 2.19, 0.55], [3.94, 8.06, 1.36], [8.54, 7.87, 0.82], [10.04, 1.8, 8.23], [3.91, 5.41, 10.07], [10.18, 11.45, 7.58], [12.4, 10.28, 6.44], [12.34, 13.22, 13.57], [11.51, 13.15, 3.61], [8.63, 5.01, 3.75], [1.82, 12.3, 11.76], [12.91, 7.59, 9.5], [13.94, 5.62, 0.57], [11.83, 7.71, 3.57], [5.13, 14.07, 4.95], [8.44, 7.84, 10.75], [5.25, 12.62, 9.9], [12.82, 14.32, 6.56], [12.8, 11.76, 10.23], [1.82, 2.24, 6.33], [7.89, 0.36, 2.23], [1.28, 9.24, 5.47], [11.77, 9.11, 13.34], [8.38, 1.51, 5.84], [4.53, 1.55, 12.74], [7.01, 4.68, 11.47], [3.16, 2.29, 2.23], [1.14, 5.86, 3.95], [10.16, 11.28, 1.93], [12.15, 4.16, 6.51]]}}, "density": {"method": "The volume that VASP's r²SCAN+rVV10 gave after the learned potential's quench.", "known_error": "It was about 4% under the measured density in 32 chalcogenide glasses and films.", "g_per_cm3": 5.27}, "thermal_conductivity": {"method": "Calculated by the harmonic theory of Allen and Feldman, in r²SCAN+rVV10 without spin, by our plane-wave PAW DFT code. That relaxed the cell's atoms again at its volume, to 0.003 eV/Å, and found its force constants by perturbation theory, at 300 eV and Γ. They were interpolated to 4×4×4 wavevectors. The long-ranged forces of the Born charges are left out in this cell, where the filled and empty levels at that k-point, which may be a defect's, lie within 0.5 eV, and the levels there are smeared by 0.05 eV. A mode's diffusivity sums its couplings to the others by the heat flux, and we gave that sum's delta function a Gaussian's standard deviation of 0.36 meV, which is four spacings of the lower half of the modes. The modes have Bose–Einstein statistics, and the structure is frozen at every temperature. Anharmonicity, the long free paths of sound waves, any electrons' heat and a film's interfaces are left out.", "known_error": "It usually reads low, and it failed its check on changes. For about 35 chalcogenide glasses and films at room temperature, it gave a median of about 0.75 of the measured value, and 0.6 to 1.15 for eight in ten. Most bulk selenides read about 0.7, as did Ge₂Sb₂Te₅, the best-measured film, while one laboratory's films and two Te-rich glasses mostly read high. It followed the changes among bulk Ge–Ga–Se glasses, but among like tellurides it did worse than assuming none. Other temperatures are unchecked, and many such glasses soften or crystallise below 600 K.", "at_300_k_w_per_m_k": 0.152, "along_x_y_and_z_at_300_k_w_per_m_k": [0.166, 0.141, 0.151], "by_temperature_w_per_m_k": {"100 K": 0.141, "150 K": 0.148, "200 K": 0.15, "250 K": 0.152, "300 K": 0.152, "400 K": 0.153, "500 K": 0.154, "600 K": 0.154}}, "run_times": ["r²SCAN+rVV10 relaxation, perturbation theory and Allen–Feldman sums in our DFT code (100 atoms): 870 s on 16 vCPUs (AMD EPYC)."]}